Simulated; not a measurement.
{"formula": "ZnTe", "space_group": "F-43m", "property": "a dopant's or impurity's charge states, levels and formation energy", "of": {"defect": "interstitial H"}, "series": ["Guests between the atoms in ZnTe (F-43m)", "H between the atoms in different crystals"], "results": {"r²SCAN+rVV10": {"method": {"name": "r²SCAN+rVV10 supercell at one k-point, searched from several starting structures in PBEsol, corrected for its size, and set against HSE06's band edges, with the energies of the states that are stable or nearly so from a larger supercell of 128 atoms", "program": "VASP 6.6.1 for the supercells and the alignment of the band edges, and our DFT code for the host's permittivities, gap in HSE06 and competing phases, with our own scripts for the search, the relaxations and the size correction", "known_error": "As it's run here, 10 levels of interstitial hydrogen were 0.07 eV from measured ones on average, or 25% of their mean depth, and mostly too deep. The tests of the method as it's run here weren't blind: the calculation, and our rules for which values count, were refined after results on those cases had been seen, though nothing was fitted to them. With earlier builds and no larger supercell, a blind test passed our mark on hydrogen in eight semiconductors, whose depths were 0.07 eV from measured ones on average (17% of the mean depth). Formation energies were checked only for 8 interstitial 3d metals in Si, and were 0.43 eV (16%) from measured ones on average, and mostly too low.", "formation_energies": "They are VASP's, all shifted by under 0.01 eV, which is our DFT code's difference from it on single points at a charge of −1, each with its own elements. That is because VASP's PAW files here are lighter."}, "values": {"host_band_gap_in_HSE06_eV": 2.32, "stable_charges": [1, -1], "transition_levels": [{"charges": "+1/-1", "above_valence_band_eV": 1.04, "below_conduction_band_eV": 1.29}], "formation_energy_with_fermi_level_at_valence_band_top_eV": {"+1": 1.28, "-1": 3.35}, "formation_energy_with_fermi_level_in_mid_gap_eV": 2.19, "growth_for_these_energies": {"favours_the_defect": "most", "chemical_potentials_from_elements_at_0_K_eV": {"H": -0.71}, "in_equilibrium_with": ["H₂ gas at 1000 K and 1 bar"]}}, "bader_charges": {"method": "Bader's partition of r²SCAN+rVV10's density in our DFT code, on VASP's structures and spins, in units of e. They are usually much smaller than formal charges.", "by_the_cell's_charge": {"+1": {"guest": -0.24, "nearest_neighbours": [{"element": "Zn", "count": 1, "mean_charge": 0.58, "in_the_perfect_crystal": 0.6}, {"element": "Te", "count": 1, "mean_charge": -0.05, "in_the_perfect_crystal": -0.6}]}, "−1": {"guest": -0.46, "nearest_neighbours": [{"element": "Zn", "count": 2, "mean_charge": 0.67, "in_the_perfect_crystal": 0.6}]}}}, "second_code": {"method": "Our DFT code repeated the stable states in r²SCAN+rVV10 as single points on VASP's structures and spins, with its own PAW files and its own energies of the elements. It then searched each for a lower electronic state, with the spin free and the atoms held. The structures, the band edges, any change in a larger supercell and any hydrogen-like estimate are taken from the first calculation, so those aren't checked.", "levels_above_valence_band": {"(+1/−1)": {"VASP_eV": 1.04, "dft_eV": 1.04, "difference_as_percent_of_the_gap": 0.3}}, "formation_energy_from_the_elements_in_mid_gap": {"VASP_eV": 1.48, "dft_eV": 1.48, "difference_as_percent": 0.0}, "search_by_charge": {"+1": "It found no state more than 0.05 eV lower.", "−1": "It found no state more than 0.05 eV lower."}}}, "HSE06": {"method": {"name": "HSE06 supercell at one k-point, with the atoms relaxed from where r²SCAN+rVV10 left them after a search in PBEsol, and corrected for its size, with r²SCAN+rVV10's changes of energy in a larger supercell of 128 atoms", "program": "Our DFT code, after the semilocal runs in VASP 6.6.1, with our own scripts for the search, the relaxations and the size correction", "known_error": "As it's run here, 10 levels of interstitial hydrogen were 0.06 eV from measured ones on average, or 23% of their mean depth. The tests of the method as it's run here weren't blind: the calculation, and our rules for which values count, were refined after results on those cases had been seen, though nothing was fitted to them. With an earlier build of VASP, no larger supercell and the atoms held, a blind test passed our mark on hydrogen in eight semiconductors, whose depths were 0.09 eV from measured ones on average (20% of the mean depth)."}, "values": {"host_band_gap_eV": 2.32, "stable_charges": [1, -1], "transition_levels": [{"charges": "+1/-1", "above_valence_band_eV": 1.1, "below_conduction_band_eV": 1.23}]}}, "DD-RSH-CAM": {"method": {"name": "DD-RSH-CAM supercell at one k-point, with the atoms relaxed from where r²SCAN+rVV10 left them after a search in PBEsol, and corrected for its size, with r²SCAN+rVV10's changes of energy in a larger supercell of 128 atoms", "program": "Our DFT code, after the semilocal runs in VASP 6.6.1, with our own scripts for the search, the relaxations and the size correction", "known_error": "As it's run here, 10 levels of interstitial hydrogen were 0.18 eV from measured ones on average, or 67% of their mean depth, and mostly too deep. We count that as a miss. The tests of the method as it's run here weren't blind: the calculation, and our rules for which values count, were refined after results on those cases had been seen, though nothing was fitted to them. With an earlier build of VASP, no larger supercell and the atoms held, a blind test passed our mark on hydrogen in eight semiconductors, whose depths were 0.13 eV from measured ones on average (29% of the mean depth)."}, "values": {"host_band_gap_eV": 2.81, "stable_charges": [1, -1], "transition_levels": [{"charges": "+1/-1", "above_valence_band_eV": 1.24, "below_conduction_band_eV": 1.57}]}}}, "agreement": "The functionals r²SCAN+rVV10, HSE06 and DD-RSH-CAM agree that this defect can turn positive (a donor level) or negative (an acceptor level), and that it is stable at a charge of +1 and −1. A level counts here however deep it is, and needn't dope the crystal. The one level that can be compared is (+1/−1): r²SCAN+rVV10, HSE06 and DD-RSH-CAM put it 45%, 47% and 44% of the way up their gaps, and differ by 3% of the gap. These results aren't independent: the hybrids start from r²SCAN+rVV10's structures and spins, or from each other's, and try no other charge, and r²SCAN+rVV10 takes HSE06's band edges.", "formation_energy_from_the_elements_in_mid_gap": {"about": "The guest comes from its element at 0 K, and any atom that it replaces returns to its own, so no compound limits their chemical potentials. The Fermi level is in the middle of HSE06's gap, and each method has its own lowest charge there. The elements have r²SCAN's structures and magnetic orders in each method, but for weak moments and moves worth under 0.05 eV, and any change that r²SCAN found in a larger supercell is added in each. Unless it's noted otherwise, the r²SCAN and rev-vdW-DF2 values are VASP's, shifted by our DFT code's difference from it on single points in r²SCAN. The HSE06 value comes from the same code and supercells as its levels, with no dispersion forces. The rev-vdW-DF2 value comes from single points in VASP on r²SCAN's structures and spins, at each charge within 0.5 eV of the lowest in r²SCAN. HSE06's and rev-vdW-DF2's formation energies haven't been checked against measurements.", "r²SCAN+rVV10": {"program": "VASP, shifted towards our DFT code", "charge": -1, "energy_eV": 1.48}, "HSE06": {"program": "our DFT code", "charge": -1, "energy_eV": 1.66, "by_charge_with_fermi_level_at_valence_band_top_eV": {"+1": 0.62, "−1": 2.82}}, "rev-vdW-DF2": {"program": "VASP, shifted towards our DFT code", "charge": -1, "energy_eV": 1.45}, "agreement": {"on_the_sign": "they agree", "spread_as_percent_of_the_mean_size": 14}}, "explaining_quantities": {"about": "These are for the first supercell, and the charges that came out stable, except those whose energy is only an estimate. Each functional relaxes from the last one's structure, and stops once it's predicted to gain under 8 meV more (16 in r²SCAN, after its first step), so distances may be a few hundredths of an Å off its own minimum, or still the last one's. One k-point can split bonds that should be equal, by as much as 6% for a soft centre in a narrow gap, and so a splitting of that size doesn't show a real distortion. A guest's move off its site may be false too. Orbitals are Kohn–Sham ones at the supercell's one k-point, which misses the band edges, and count from that functional's own valence-band top with no correction for the cell's charge, so they aren't transition levels. The nearest atoms needn't all be bonded.", "host_band_edges_on_r²SCAN+rVV10's_structure_with_the_mean_potentials_aligned": {"r²SCAN+rVV10": {"valence_band_top_eV": 0.0, "conduction_band_bottom_eV": 1.84}, "HSE06": {"valence_band_top_eV": -0.28, "conduction_band_bottom_eV": 2.05}}, "host_static_permittivity_in_r²SCAN_principal_values": [10.3, 10.3, 10.3], "r²SCAN+rVV10": {"moments_and_shares": "within VASP's atomic spheres", "by_charge": {"+1": {"nearest_atoms_Å": {"Te": [1.7, 3.2], "Zn": [1.97, 3.36]}, "largest_move_of_a_host_atom_Å": 0.64, "the_cell's_moment_μB": 0, "highest_filled_orbital": {"eV": -0.15, "percent_on_the_guest": 0}, "lowest_empty_orbital": {"eV": 1.8, "percent_on_the_guest": 10}}, "-1": {"nearest_atoms_Å": {"Zn": [1.69, 1.72, 2.86, 2.86]}, "largest_move_of_a_host_atom_Å": 0.94, "the_cell's_moment_μB": 0, "highest_filled_orbital": {"eV": -0.07, "percent_on_the_guest": 0}, "lowest_empty_orbital": {"eV": 2.54, "percent_on_the_guest": 0}}}}, "HSE06": {"moments_and_shares": "Hirshfeld's and Voronoi's, in our DFT code", "by_charge": {"+1": {"nearest_atoms_Å": {"Te": [1.69, 3.22], "Zn": [2.02, 3.35]}, "largest_move_of_a_host_atom_Å": 0.66, "the_cell's_moment_μB": 0, "highest_filled_orbital": {"eV": -0.2, "percent_on_the_guest": 0}, "lowest_empty_orbital": {"eV": 2.42, "percent_on_the_guest": 20}}, "-1": {"nearest_atoms_Å": {"Zn": [1.7, 1.78, 2.83, 2.83]}, "largest_move_of_a_host_atom_Å": 0.93, "the_cell's_moment_μB": 0, "highest_filled_orbital": {"eV": -0.11, "percent_on_the_guest": 0}, "lowest_empty_orbital": {"eV": 3.08, "percent_on_the_guest": 2}}}}, "DD-RSH-CAM": {"moments_and_shares": "Hirshfeld's and Voronoi's, in our DFT code", "by_charge": {"+1": {"nearest_atoms_Å": {"Te": [1.68, 3.21], "Zn": [2.03, 3.34]}, "largest_move_of_a_host_atom_Å": 0.67, "the_cell's_moment_μB": 0, "highest_filled_orbital": {"eV": -0.2, "percent_on_the_guest": 0}, "lowest_empty_orbital": {"eV": 2.73, "percent_on_the_guest": 21}}, "-1": {"nearest_atoms_Å": {"Zn": [1.72, 1.8, 2.82, 2.82]}, "largest_move_of_a_host_atom_Å": 0.91, "the_cell's_moment_μB": 0, "highest_filled_orbital": {"eV": -0.09, "percent_on_the_guest": 0}, "lowest_empty_orbital": {"eV": 3.49, "percent_on_the_guest": 2}}}}}, "structure": {"host": {"relaxed_in": "r²SCAN+rVV10", "relaxed_by": "our DFT code", "cell": {"a": 6.081}, "sites": [["Zn", "4a", 0, 0, 0], ["Te", "4c", 0.25, 0.25, 0.25]], "starting_structure": "a measured one from the Crystallography Open Database"}, "defect_in_r²SCAN+rVV10": {"supercell_vectors_Å": [[9.122, 0.0, -9.122], [0.0, 9.122, -9.122], [9.122, 9.122, 0.0]], "the_16_nearest_atoms_from_the_guest_by_charge_Å": {"+1": [["Te", 0.79, -1.11, -1.02], ["Zn", -1.32, 1.02, 1.04], ["Te", 0.6, 2.19, 2.26], ["Zn", 2.19, 0.7, -2.45], ["Zn", 2.2, -2.51, 0.77], ["Te", -2.51, 2.17, -0.9], ["Te", -2.5, -0.93, 2.22], ["Zn", -1.06, -2.47, -2.41], ["Te", 3.61, 2.15, -0.82], ["Zn", 2.09, 3.7, 0.66], ["Te", 3.62, -0.89, 2.22], ["Zn", 2.09, 0.61, 3.75], ["Te", 0.56, 2.14, -3.88], ["Zn", -0.93, 3.7, -2.38], ["Zn", -0.92, -2.41, 3.74], ["Te", 0.56, -3.95, 2.21]], "-1": [["Zn", -1.03, 0.85, -1.04], ["Zn", 1.0, 0.97, 1.01], ["Zn", -1.67, -1.75, 1.53], ["Zn", 1.53, -1.76, -1.67], ["Te", 3.04, -0.22, -0.16], ["Te", -0.16, -0.21, 3.04], ["Te", -0.09, 3.1, -0.09], ["Te", -0.07, -3.17, -0.06], ["Te", -3.18, -0.21, 0.02], ["Te", 0.02, -0.21, -3.18], ["Te", 2.83, 2.7, 2.82], ["Zn", 4.52, 1.38, -1.61], ["Zn", -1.61, 1.38, 4.52], ["Zn", -1.62, 4.5, 1.48], ["Zn", 1.49, 4.49, -1.63], ["Zn", 4.51, -1.65, 1.46]]}}}, "notes": {"on all the methods": ["Charges from +1 to −3 were calculated, in a supercell of 54 atoms whose images lie 12.9 Å apart. There, at one mean-value k-point, away from Γ, VASP relaxed 59 defect structures with PBEsol, and then, with r²SCAN+rVV10, the best at each charge that the defect held. A relaxation stops, often at its first step in the second functional, once it is predicted to gain under 4 meV more in the first or 8 meV in the second (16 after its first step), and that gain is counted. One that runs out of steps may have up to 50 meV left. The size correction (after Kumagai and Oba) uses a static permittivity of 10.3. Of the structures in PBEsol, 36 began from random places, at charges of +1, 0 and −1. Where PBEsol left other forms near the best there, the lowest few were relaxed in r²SCAN+rVV10 too. Last, six in PBEsol began from the best structure of a nearby charge. That stage found no clearly lower state that is counted. Since the first supercell's size can decide between close structures, one more of them, at a charge of +1, was relaxed in r²SCAN+rVV10 in a larger one too. No clearly lower state came of that.", "Only the nearest neighbours are listed, so longer bonds may be left out.", "Every value leaves out spin–orbit coupling, which in r²SCAN+rVV10 narrows the host's gap by 0.27 eV (15%).", "The host was relaxed with its symmetry kept. On a coarser k-mesh that both codes took, VASP's gap with the supercell's PAW files differs from our DFT code's in HSE06 by −0.140 eV (−6.0%), and in DD-RSH-CAM by −0.109 eV (−3.9%). The conduction-band bottom is set by our DFT code's gap, so depths below it from VASP's cells would change by as much against VASP's own.", "DD-RSH-CAM's share of exact exchange comes from the electronic permittivity in r²SCAN, and wasn't made self-consistent. Fitted to the screening in the random-phase approximation on r²SCAN's bands, its inverse range is 1.19 Å⁻¹.", "The search can still miss a lower structure. In 91 settled defects of a random sample, twelve further random starting structures at each charge that they held lowered the least energy at some Fermi level by over 0.1 eV in 11, in r²SCAN's first supercell. The median of those falls was 0.4 eV (17% of the gap), and the largest 1.9 eV. Counting unstable charges too, 27 of 424 states fell by over 0.1 eV. This record's values include no such further random structures.", "To scale any error here, 0.1 eV is 4.3% of this crystal's gap in HSE06. The tests and other runs of ours that the methods' notes cite mostly used earlier builds of the programs."], "on r²SCAN+rVV10": ["Aligned by the mean electrostatic potential, HSE06's valence-band top lies 0.28 eV below r²SCAN+rVV10's, and its conduction-band bottom 0.21 eV above r²SCAN+rVV10's, whose gap is 1.84 eV with the supercell's settings. Unless it is said below, a deep level stays put while those edges move, so its depth changes by that edge's shift.", "With r²SCAN+rVV10, VASP also relaxed the states that are stable or nearly so in a larger supercell, of 128 atoms whose images lie 17.2 Å apart, and corrected them likewise. That changed their energies by +0.02 eV at +1, 0.00 eV at 0, +0.04 eV at 0 with the hole trapped and 0.00 eV at −1. The results include those changes, while the structures and the relaxation that follows a capture are the first cell's. Any other charge takes the change of the nearest one that was repeated without a trapped carrier. Counting from the valence-band top, the first cell alone gave (+1/−1) at 1.05 eV.", "The level (+1/−1) takes more than one electron at once (negative U), and there the charge 0 lies 0.36 eV higher with its hole self-trapped (and its self-interaction taken out).", "At a charge of +1, it has 1 Te at 1.70 Å and 1 Zn at 1.97 Å. At a charge of −1, it has 2 Zn at 1.69 to 1.72 Å, and 2 Zn atoms have moved 0.7 to 0.9 Å towards it.", "The following capture's numbers are only for information, and aren't settled, since one of its two states is never stable. At a charge of 0 the defect can capture an electron from the conduction-band bottom, which frees 1.65 eV. The atoms then move, by 10.0 amu^½ Å in mass-weighted distance, and give 0.82 eV to phonons, so the emission peaks at 0.83 eV. Of that relaxation, 0.09 eV is the correction for the cell's size, mostly for the ions' polarisation beyond it. The motion and its forces are only those within the cell. By the forces that set off that motion, the phonons' mean energy is 24 meV, and so the Huang–Rhys factor is 34. That makes the band 0.33 eV wide at half its height in the cold, and 0.50 eV at 300 K. The two states' parabolas cross 0.21 eV up, which is the classical barrier to capture without light. Any error in HSE06's gap passes into these energies. This capture is at the level (0/−1), 0.68 eV above the valence-band top and 1.65 eV below the conduction-band bottom. That isn't among the levels above, since the state at a charge of 0 misses being stable by 0.36 eV where it comes nearest. In that state the hole traps itself. 27% of its orbital is on one H, with 15% on one Zn and 32% in all on three Te nearby. The H's 2 bonds to Zn, of 1.69 to 1.72 Å, change by between −0.02 and +1.13 Å. The angle between those two bonds opens from 115° to 125°.", "With the Fermi level at the valence-band top, the formation energy is 2.68 eV at a charge of 0 and 6.69 eV at −2. By these runs those charges are never stable, and in a larger cell the defect may not keep −2.", "H₂ is taken as no richer than at 1000 K and 1 bar, and all else is at 0 K.", "The chemical potentials rest on energies at 0 K in r²SCAN+rVV10, by our DFT code, of the elements, the host and any competing phases, each relaxed within its symmetry and searched for lower magnetic states in small cells. Those phases were picked from lists of known and predicted crystals by earlier calculations and learned potentials' estimates, so one may have been missed. Unmeasured cells that seem to be only the host with a little of the guest weren't counted."], "on HSE06": ["Our DFT code then relaxed the perfect cell and five of the defect's structures in HSE06, on the same lattice but without dispersion forces. The perfect cell's atoms hardly moved. The valence-band top is the perfect cell's highest level, moved by HSE06's step from its k-point to the true top, and the gap of 2.3 eV is HSE06's by our DFT code.", "At each structure's end our DFT code searched for a lower electronic state, with the net spin free. The atoms were held in that search, so it can miss a state that is lower only once they have moved. For the states that count it found none more than 0.03 eV lower.", "With r²SCAN+rVV10, VASP also relaxed the states that are stable or nearly so in a larger supercell, of 128 atoms whose images lie 17.2 Å apart, and corrected them likewise. That changed their energies by +0.02 eV at +1, +0.04 eV at 0 and 0.00 eV at −1. HSE06 wasn't run in that cell, and its energies at those charges are given the same changes. Any other charge takes the change of the nearest one that was repeated without a trapped carrier. Where its own hole is spread and not trapped, that state takes the change of the one without it.", "As the Fermi level rises through the gap, the defect's charge goes from +1 to −1. (+1/−1) lies 1.10 eV above the valence-band top and 1.23 eV below the conduction-band bottom. It takes more than one electron at once (negative U), and there the charge 0 lies 0.52 eV higher.", "Counting from the valence-band top, the study from r²SCAN+rVV10's energies, in the same gap, has (+1/−1) at 1.04 eV.", "At a charge of +1, it has 1 Te at 1.69 Å and 1 Zn at 2.02 Å. At a charge of −1, it has 2 Zn at 1.70 to 1.78 Å, and 2 Zn atoms have moved 0.7 to 0.9 Å towards it.", "The defect's own relaxation in HSE06 gained 0.01 eV at +1, 0.00 eV at 0, 0.01 eV at −1 and 0.00 eV at −2.", "From H₂ gas at 1000 K and 1 bar, whatever else that would form, H⁺ costs 1.33 eV with the Fermi level at the valence-band top."], "on DD-RSH-CAM": ["Our DFT code then relaxed the perfect cell and five of the defect's structures in DD-RSH-CAM, on the same lattice but without dispersion forces. The perfect cell's atoms hardly moved. The valence-band top is the perfect cell's highest level, moved by DD-RSH-CAM's step from its k-point to the true top, and the gap of 2.8 eV is DD-RSH-CAM's by our DFT code. DD-RSH-CAM's share of exact exchange falls from 100% at short range to 13% at long range, which is the inverse of the crystal's electronic permittivity, and is half way between at 0.4 Å.", "At each structure's end our DFT code searched for a lower electronic state, with the net spin free. The atoms were held in that search, so it can miss a state that is lower only once they have moved. For the states that count it found none more than 0.03 eV lower.", "With r²SCAN+rVV10, VASP also relaxed the states that are stable or nearly so in a larger supercell, of 128 atoms whose images lie 17.2 Å apart, and corrected them likewise. That changed their energies by +0.02 eV at +1, +0.04 eV at 0 and 0.00 eV at −1. DD-RSH-CAM wasn't run in that cell, and its energies at those charges are given the same changes. Any other charge takes the change of the nearest one that was repeated without a trapped carrier. Where its own hole is spread and not trapped, that state takes the change of the one without it.", "As the Fermi level rises through the gap, the defect's charge goes from +1 to −1. (+1/−1) lies 1.24 eV above the valence-band top and 1.57 eV below the conduction-band bottom. It takes more than one electron at once (negative U), and there the charge 0 lies 0.50 eV higher.", "Counting from the valence-band top, the study from r²SCAN+rVV10's energies, in HSE06's gap of 2.3 eV, has (+1/−1) at 1.04 eV. That puts (+1/−1) 1.29 eV below HSE06's conduction-band bottom.", "At a charge of +1, it has 1 Te at 1.68 Å and 1 Zn at 2.03 Å. At a charge of −1, it has 2 Zn at 1.72 to 1.80 Å, and 2 Zn atoms have moved 0.7 to 0.9 Å towards it.", "The defect's own relaxation in DD-RSH-CAM gained 0.02 eV at +1, 0.06 eV at 0, 0.04 eV at −1 and 0.02 eV at −2.", "From H₂ gas at 1000 K and 1 bar, whatever else that would form, H⁺ costs 1.24 eV with the Fermi level at the valence-band top.", "The following capture's numbers are only for information, and aren't settled, since one of its two states isn't counted as stable. At a charge of 0 the defect can capture a hole from the valence-band top, which frees 1.73 eV. The atoms then rearrange, by 8.4 amu^½ Å in mass-weighted distance, and give 2.06 eV to phonons, which is more than that, so it gives off no light. Of that relaxation, 0.03 eV is the correction for the cell's size, mostly for the ions' polarisation beyond it. The motion and its forces are only those within the cell. An atom moves by 1.5 Å or more, even to the nearest copy of the final structure. Any error in DD-RSH-CAM's gap passes into these energies. So this capture's relaxation may include a step from one well to another, which one pair of parabolas doesn't describe, and no phonon energy, Huang–Rhys factor, barrier or width is given. The two charges' structures weren't found in matching places and orientations, and copies that are alike in the crystal can differ in energy in this supercell at its one k-point. So the final state was relaxed again from its copy nearest the initial structure, and ended 0.09 eV higher. The relaxation above is to the state as first found, and is unsure by at least that difference, which is 4% of it. This capture is at the level (+1/0), 1.73 eV above the valence-band top and 1.07 eV below the conduction-band bottom. That isn't among the levels above, since the state at a charge of 0 misses being stable by 0.50 eV where it comes nearest. In that state, with one unpaired electron and 43% of the atoms' spin on one H, it has 1 Zn at 1.88 Å."]}, "run_times": ["HSE06 single point, with a search for lower states, in our DFT code (54 atoms): 1,503 s on 8 vCPUs (Intel Xeon).", "HSE06 relaxation, with a search for lower states, in our DFT code, 6 runs (54 to 55 atoms): 279 to 1,166 s each on 8 vCPUs (Intel Xeon).", "HSE06 band edges of the host in our DFT code (2 atoms): 31 s on 16 vCPUs (Intel Xeon).", "DD-RSH-CAM single point, with a search for lower states, in our DFT code, 2 runs (54 to 55 atoms): 816 to 1,373 s each on 8 vCPUs (Intel Xeon).", "DD-RSH-CAM relaxation, with a search for lower states, in our DFT code, 7 runs (54 to 55 atoms): 239 to 2,368 s each on 8 vCPUs (AMD EPYC, Intel Xeon).", "DD-RSH-CAM band edges of the host in our DFT code (2 atoms): 32 s on 16 vCPUs (Intel Xeon).", "HSE06 single point of a reference in our DFT code (2 atoms): 5 s on 8 vCPUs (AMD EPYC).", "DD-RSH-CAM single point of a reference in our DFT code (2 atoms): 23 s on 8 vCPUs (Intel Xeon).", "r²SCAN+rVV10 single point, with a search for lower states, in our DFT code, 3 runs (54 to 55 atoms): 54 to 177 s each on 8 vCPUs (AMD EPYC, Intel Xeon).", "r²SCAN+rVV10 single point of a reference in our DFT code (2 atoms): 4 s on 8 vCPUs (AMD EPYC)."]}